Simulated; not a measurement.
{"formula": "Ca2MgPtAl3Ge2", "space_group": "Amm2", "property": "electric field gradients and quadrupole couplings", "method": {"name": "r²SCAN", "program": "dft", "known_error": "In our tests on 74 crystals, 83 quadrupole couplings of various elements lay typically 10% from the measured ones, and within 25% four times in five, though small ones can be far off."}, "notes": ["Spin–orbit coupling is left out, which can move the gradients at and beside Pt. In our tests it moved some heavy elements' by next to nothing, and Bi's in Bi₂Se₃ by over half."], "caution": "Some of these results are doubtful; see the notes after them.", "structure": {"cell": {"a": 4.235, "b": 11.741, "c": 6.965}, "sites": [["Ca", "4d", 0, 0.2133, 0], ["Mg", "2a", 0, 0, 0.3794], ["Pt", "2a", 0, 0, 0.7698], ["Al", "2b", 0.5, 0, 0.0171], ["Al", "4e", 0.5, 0.1162, 0.6668], ["Ge", "4e", 0.5, 0.1586, 0.2849]], "relaxed_in": "r²SCAN", "starting_structure": "a calculated one from the Open Quantum Materials Database"}, "values": {"sites": null}, "ground_state": {"method": "r²SCAN", "program": "dft", "energy_above_hull_meV_per_atom": 34, "magnetic_order": "none"}, "notes_on_the_results": {"notes": ["The gradients are for atoms at rest. Vzz is the tensor's principal value of largest size, in 10²¹ V/m², and η its asymmetry. A site's number counts its element's sites in the structure's order. None is given as a value, since a gradient at Pt didn't settle.", "The gradient at Pt didn't settle, since its Vzz of about −0.66 changes by 0.36 on a coarser mesh of k-points.", "Vzz at other sites: Ca −0.71, Mg −0.59 (with η = 0.86, so of unsure sign), Al1 −0.94, Al2 −2.29, Ge −8.99.", "At another element's site that isn't called unsure, a coarser mesh of k-points may change the gradient by up to a quarter, or by 0.04 × 10²¹ V/m² where it is small."]}, "run_times": {"this_property": ["r²SCAN single point with electric field gradients, 2 runs (9 atoms, 800 eV cutoff): 39 s (1,056 k-points) and 75 s (2,304 k-points) on 16 vCPUs (AMD EPYC)."]}}